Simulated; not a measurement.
{"formula": "RbY(TeO3)2", "space_group": "Pnma", "property": "relaxed structure and formation energy", "method": {"name": "r²SCAN", "program": "dft", "known_error": "On oxides and halides in our tests, it missed measured formation enthalpies by 0.07 eV per atom and volumes by 1% on average. Its competing phases and elements may have used any of our builds. Put on one zero, their energies agreed within 0.13 meV per atom in nine of ten, but about one magnetic run in fifty ended in another state."}, "notes": ["A learned potential took the relaxation's first steps, and DFT finished it. No distortion of lower symmetry was looked for, except any that an order of spins or orbitals brings, so the crystal may be unstable against one.", "The values with spin–orbit coupling rest on a further run, with no atom moved. All the others leave it out.", "The hull is built from a list of measured and predicted phases of these elements, in the same method. Most of those were relaxed by a learned potential and then loosely by DFT, which in a few left the potential's cell as it was.", "In our tests the cohesive energies of 22 transition metals missed by 0.4 eV per atom on average, and a compound carries its elements' errors in proportion.", "A label such as Te1 counts that element's sites, in the structure's order.", "The formation energy is relative to bcc Rb, hcp Y (ferromagnetic in r²SCAN, unlike the real metal; the moments lower that metal by about 40 meV per Y atom), trigonal Te and O₂ molecules.", "Our list of phases has no other structure of this formula, so none was compared.", "The gap in r²SCAN is typically 20 to 30% too narrow, by our tests."], "values": {"formation_energy_eV_per_atom": -2.037, "energy_above_hull_meV_per_atom": 0, "cohesive_energy_eV_per_atom": 4.68, "band_gap_eV": 3.5, "gap_is_direct": true, "least_direct_gap_eV": 3.5, "density_g_per_cm3": 4.8, "volume_Å3_per_atom": 18.18, "magnetic_order": "none", "formation_energy_with_spin_orbit_eV_per_atom": -2.027, "band_gap_with_spin_orbit_eV": 3.49, "least_direct_gap_with_spin_orbit_eV": 3.49, "dimensions_of_bonding": 3, "is_polar": false, "nearest_neighbours_Å": {"Te–O": 1.86, "Y–O": 2.24, "Rb–O": 2.95}, "neighbours": {"Rb": "10 O (8 at 2.95 to 3.11 and 2 at 3.59 Å) [1 more O at 4.27 Å]", "Y": "6 O (1 at 2.24, 2 at 2.26 and 3 at 2.28 Å) [YO₆ octahedron]", "Te1 and Te2": "3 O at 1.86 to 1.88 Å [TeO₃ trigonal pyramid]", "O1 and O3": "1 Te at 1.86 to 1.88 Å, 1 Y at 2.26 to 2.28 Å and 2 Rb at 2.95 to 3.11 Å", "O2": "1 Te at 1.86 Å and 1 Y at 2.24 Å", "O4": "1 Te at 1.86 Å, 1 Y at 2.28 Å and 2 Rb at 3.05 and 3.59 Å"}, "shortest_distances_of_other_pairs_Å": {"Rb–Te": 3.79, "Rb–Y": 3.94}, "lowest_mixture_of_other_formulas": [{"formula": "Rb2Te2O5", "space_group": "P2_1/c", "share_of_atoms": 0.42, "formation_energy_eV_per_atom": -1.466, "structure_is_by_analogy": true}, {"formula": "Y2TeO6", "space_group": "P2_12_12_1", "share_of_atoms": 0.33, "formation_energy_eV_per_atom": -2.789, "structure_is_from": "the Materials Project"}, {"formula": "Y2Te4O11", "space_group": "C2/c", "share_of_atoms": 0.227, "formation_energy_eV_per_atom": -1.995, "structure_is_from": "the Materials Project"}, {"formula": "Rb2Te5", "space_group": "C2/m", "share_of_atoms": 0.023, "formation_energy_eV_per_atom": -0.649, "structure_is_from": "the Materials Project"}], "energy_above_that_mixture_meV_per_atom": -33}, "measured": ["Measured at 298 K: a = 13.728 Å, b = 6.041 Å and c = 8.632 Å (Kim et al., Inorganic Chemistry, 2014; COD 4341955). The relaxed volume is 1.6% larger. In the measured cell, the relaxed fractional coordinates put every atom within 0.03 Å of its measured place.", "Measured: volume 17.90 Å³/atom (298 K, diffraction)."], "structure": {"cell": {"a": 13.821, "b": 6.062, "c": 8.679}, "sites": [["Rb", "4c", 0.1338, 0.25, 0.0045], ["Y", "4c", 0.4073, 0.25, 0.7875], ["Te", "4c", 0.1954, 0.25, 0.506], ["Te", "4c", 0.4232, 0.25, 0.2165], ["O", "4c", 0.3273, 0.25, 0.5571], ["O", "4c", 0.4778, 0.25, 0.0203], ["O", "8d", 0.0081, 0.5143, 0.8003], ["O", "8d", 0.1985, 0.0131, 0.3691]], "relaxed_in": "r²SCAN", "before_relaxation": {"source": "a measured one from the Crystallography Open Database", "space_group": "Pnma", "cell": {"a": 13.728, "b": 6.041, "c": 8.632}, "sites": [["Rb", "4c", 0.1349, 0.25, 0.0065], ["Y", "4c", 0.4079, 0.25, 0.7876], ["Te", "4c", 0.1952, 0.25, 0.5048], ["Te", "4c", 0.4224, 0.25, 0.2177], ["O", "4c", 0.3275, 0.25, 0.5574], ["O", "4c", 0.4779, 0.25, 0.0215], ["O", "8d", 0.0092, 0.5141, 0.8013], ["O", "8d", 0.1981, 0.0138, 0.3682]]}}, "notes_on_the_results": {"notes": ["Through its 6 O, Y shares corners with 6 Te. Through its 3 O, each Te shares corners with 3 Y. That count leaves out Rb.", "The relaxed crystal is itself among the listed phases, one from the Materials Project, and the Materials Project or the COD lists a sample in its space group.", "No moments survive from a start with parallel spins.", "The band gap is direct, at Γ."]}, "run_times": {"relaxation_and_ground_state": ["The learned potential PET-MAD, first guess at the structure, which DFT may not use (40 atoms): 11 s on 4 vCPUs (Intel Xeon).", "r²SCAN single point, 2 runs (40 atoms): 16 s (12 k-points, spin-polarised) and 17 s (60 k-points) on 16 vCPUs.", "r²SCAN single point (40 atoms, 12 k-points): 29 s on 4 vCPUs (Intel Xeon).", "r²SCAN relaxation (40 atoms, 12 k-points, 6 steps): 13 s on 16 vCPUs (AMD EPYC).", "r²SCAN single point with band energies, 2 runs (40 atoms, 12 k-points): 9 s (bands at 7 k-points) and 44 s (bands at 80 k-points) on 16 vCPUs.", "r²SCAN+SOC single point with band energies (40 atoms, 12 k-points, bands at 13 k-points): 35 s on 16 vCPUs (AMD EPYC).", "Together these used 38 vCPU-minutes."]}}